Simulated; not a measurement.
{"formula": "Sc6CAs2", "space_group": "P2_1/c", "property": "Bader charges", "method": {"name": "r²SCAN, with Bader's analysis of the density", "program": "our DFT code", "known_error": "In our tests on over 100 crystals, our DFT code's and VASP's mean charges of an element differed by 0.01 e in the median, and by about 0.3 e at most, in perchlorates, where our DFT code's match a calculation with all the electrons."}, "notes": ["Sites are numbered by element in the order of the structure's list, and are given only where an element's atoms differ by 0.05 e or more.", "A Bader charge is not an oxidation state: in a salt it's usually smaller, and in an alloy it also counts how the atoms share the space.", "Our own script averages the atoms' charges, and gives any maximum of the density on a bond between two like atoms of a non-metal or metalloid to those atoms.", "Electrons between the atoms, as in an electride, count as an atom's unless the density has a maximum there."], "caution": "The crystal's structure or ground state is in some doubt; see the notes after the results.", "values": {"mean_charges_e": {"Sc": 1.16, "C": -2.42, "As": -2.28}, "charges_of_unlike_sites_e": {"Sc1": 1.22, "Sc2": 1.02, "Sc3": 1.25}, "mean_basin_volumes_Å3": {"Sc": 15.5, "C": 18.6, "As": 31.9}}, "structure": {"cell": {"a": 5.846, "b": 6.967, "c": 10.244, "beta": 122.6}, "sites": [["Sc", "4e", 0.1247, 0.03, 0.2491], ["Sc", "4e", 0.1948, 0.7008, 0.0515], ["Sc", "4e", 0.3748, 0.1682, 0.0501], ["C", "2a", 0, 0, 0], ["As", "4e", 0.3169, 0.1141, 0.7502]], "relaxed_in": "r²SCAN", "starting_structure": "a calculated one from the Alexandria database"}, "ground_state": {"method": "r²SCAN", "program": "our DFT code", "energy_above_hull_meV_per_atom": 1, "magnetic_order": "ferromagnetic"}, "notes_on_the_results": {"notes": ["The remaining notes are on the crystal's structure and ground state.", "DFT often gives a metal weak moments that the real one lacks, so this one's may not be real."]}, "run_times": {"this_property": ["Our DFT code, r²SCAN single point with Bader charges (18 atoms, 240 k-points, spin-polarised): 99 s on 16 vCPUs (AMD EPYC)."]}}